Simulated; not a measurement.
{"formula": "AgCu3V4O12", "space_group": "Im-3", "property": "magnetic ground state among collinear orders", "method": {"name": "r²SCAN", "program": "dft", "known_error": "On oxides and halides that come out as metals without a U in our tests, it told rightly whether a magnet has a net moment or is an antiferromagnet in 25 of 44, and gave moments to 32 of 38 that have no magnetic order. Its competing phases and elements may have used one too. Put on one zero, their energies agreed within 0.13 meV per atom in nine of ten, but about one magnetic run in fifty ended in another state."}, "notes": ["The moments are spins alone, and a site's is that within a sphere whose radius is about 0.4 of its atom's shortest bond.", "The polarisation is averaged over about 0.1 eV, and is negative since it favours the spin of the negative moments.", "The measured crystal that matches it was made under high pressure, and may be only metastable at normal pressure.", "r²SCAN binds monovalent Cu in oxides too weakly against divalent Cu and the metal, by about 0.1 eV for each Cu atom in our test against measurement. So it makes Cu₂O unstable against CuO and Cu, though the real one is stable.", "Without a U, r²SCAN can turn an insulating oxide or halide with moments into a metal.", "r²SCAN can give a metal moments that are too large, or that the real one lacks, and can choose the wrong order."], "caution": "Some of these results are doubtful; see the notes after them.", "values": {"magnetic_order": "ferrimagnetic", "kind_of_order_is_decided_in_this_method": true, "net_moment_μB_per_formula_unit": 0.0, "site_moments_μB": {"Ag": 0.03, "Cu": 0.48, "V": -0.53, "O": 0.1}, "spin_polarisation_at_fermi_level_percent": -100, "whole_band_gap_of_the_insulating_spin_eV": 0.59, "list_of_orders": [{"order": "the ground state's order (spins opposed in all of the Cu–V pairs at 3.14 Å, none of the Cu–Cu pairs at 3.63 Å and none of the V–V pairs at 3.63 Å)", "energy_meV_per_magnetic_atom": 0}, {"order": "spins opposed in 2/3 of the Cu–V pairs at 3.14 Å, 2/3 of the Cu–Cu pairs at 3.63 Å and none of the V–V pairs at 3.63 Å", "energy_meV_per_magnetic_atom": 16.1}, {"order": "spins opposed in half of the Cu–V pairs at 3.14 Å, all of the Cu–Cu pairs at 3.63 Å and 1/3 of the V–V pairs at 3.63 Å (0.3 μB on Cu and 0.4 μB on V)", "energy_meV_per_magnetic_atom": 32}]}, "structure": {"cell": {"a": 7.252}, "sites": [["Ag", "2a", 0, 0, 0], ["Cu", "6b", 0, 0.5, 0.5], ["V", "8c", 0.25, 0.25, 0.25], ["O", "24g", 0, 0.1875, 0.3053]], "relaxed_in": "r²SCAN", "starting_structure": "a measured one from the Crystallography Open Database"}, "ground_state": {"method": "r²SCAN", "program": "dft", "energy_above_hull_meV_per_atom": 63}, "notes_on_the_results": {"notes": ["By their coarse meshes of k-points, the list's energies can be several meV off.", "Spins are opposed in all of the Cu–V pairs at 3.14 Å and in none of the Cu–Cu pairs at 3.63 Å. The pairs that O bridges at over 140° are V–O–V at 3.63 Å (143°), all parallel.", "This is the lowest state found from 13 collinear starts. The list's distances and energies, per Cu or V atom, are from rougher runs with fewer k-points, on the structure relaxed from parallel spins. Some spins of a parallel start turned over by themselves, so there is no relaxed parallel state to compare with. One of the rougher runs did end with its spins parallel (0.1 μB on Cu and 0.1 μB on V), at +40 on the list's scale. The list leaves out further states, from +38 up.", "It is a half-metal, with its gap in the spin of the positive moments."]}}